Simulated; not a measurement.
{"material": "amorphous Mo₅₇N₂₄Zn₁₉", "nominal_atomic_percent": {"Mo": 57.0, "N": 24.0, "Zn": 19.0}, "how_its_cells_were_made": "The learned potential PET-MAD-S 1.6 cooled 6 melts of about 100 atoms (starting temperature 3000 to 3500 K) at 65 to 77 K/ps, with its pressure corrected to DFT's, to 45% of their starting temperature, and then to 300 K in a few ps. VASP, in r²SCAN at one k-point, without spin, then relaxed each glass's atoms and volume at 0 K. Springs keep nitrogen atoms from pairing while a cell is hot, so a real melt might lose that nitrogen as gas. So fast a quench leaves more disorder than a real glass has, and the composition may really crystallise or unmix.", "cell": "Number 3 of 5. One cell's values scatter about the glass's.", "atoms_in_the_cell": {"Mo": 57, "N": 24, "Zn": 19}, "structure": {"method": "A learned potential's quench, relaxed in r²SCAN by VASP.", "cubic_cell_side_angstrom": 11.024, "positions_angstrom": {"Mo": [[9.27, 4.27, 2.24], [6.7, 5.45, 2.94], [10.11, 8.45, 1.61], [0.66, 5.99, 1.53], [9.78, 10.16, 8.3], [3.05, 9.82, 6.69], [7.46, 9.13, 1.79], [3.11, 1.98, 4.06], [6.12, 8.86, 4.86], [1.57, 2.8, 8.52], [1.08, 3.46, 5.73], [5.79, 4.84, 7.83], [8.49, 1.13, 5.29], [1.82, 1.66, 10.93], [3.41, 5.07, 1.16], [4.04, 0.94, 8.43], [5.68, 3.06, 3.97], [10.91, 4.06, 10.3], [0.75, 8.37, 10.48], [8.48, 6.5, 0.6], [0.37, 8.49, 7.28], [5.5, 0.5, 0.3], [5.07, 9.05, 9.73], [1.33, 10.91, 8.66], [4.42, 2.56, 1.54], [8.26, 4.38, 8.01], [2.88, 7.66, 5.38], [10.25, 1.94, 1.36], [3.06, 7.58, 0.33], [1.74, 5.64, 9.69], [5.14, 7.79, 7.4], [8.7, 9.26, 5.53], [3.77, 3.21, 6.52], [5.93, 0.21, 3.13], [9.93, 6.67, 9.19], [2.8, 8.1, 8.65], [6.52, 2.55, 6.57], [3.7, 3.54, 9.54], [9.54, 10.37, 3.34], [0.13, 8.19, 4.45], [1.58, 3.26, 2.41], [7.2, 6.26, 5.83], [4.28, 7.22, 3.28], [4.85, 0.61, 5.72], [8.17, 0.45, 10.6], [10.44, 2.18, 6.96], [6.64, 2.09, 9.3], [7.48, 2.01, 1.87], [8.56, 4.14, 4.97], [3.0, 5.58, 7.34], [6.01, 4.27, 0.23], [10.72, 2.07, 4.04], [2.55, 5.29, 3.88], [8.4, 3.21, 10.68], [4.86, 5.5, 5.3], [2.0, 8.68, 2.32], [6.74, 10.68, 7.54]], "N": [[1.43, 9.17, 5.64], [0.01, 3.95, 1.24], [6.51, 1.41, 4.8], [5.77, 0.03, 9.29], [9.14, 4.93, 9.79], [5.14, 2.5, 10.6], [8.65, 10.88, 6.82], [2.7, 3.28, 0.55], [3.88, 3.84, 4.53], [0.3, 9.5, 2.91], [7.21, 0.07, 1.34], [0.84, 7.23, 8.8], [2.52, 6.63, 2.23], [6.08, 6.91, 4.23], [7.73, 4.76, 1.09], [5.15, 4.36, 2.11], [7.59, 3.57, 3.3], [5.04, 2.91, 8.04], [5.25, 9.66, 6.52], [9.02, 1.24, 3.11], [8.57, 2.9, 6.59], [7.46, 9.87, 3.73], [10.42, 6.97, 0.22], [3.35, 10.07, 8.68]], "Zn": [[2.73, 10.19, 10.93], [0.95, 6.1, 5.86], [4.74, 9.25, 1.53], [1.09, 0.41, 2.51], [11.01, 4.8, 7.66], [2.1, 1.18, 6.43], [10.9, 5.11, 3.99], [9.66, 6.63, 6.32], [9.02, 6.81, 3.5], [8.0, 8.07, 7.77], [5.8, 7.14, 0.73], [10.37, 1.56, 9.59], [10.76, 10.67, 0.07], [6.88, 6.69, 9.43], [3.39, 0.24, 1.99], [8.34, 8.84, 10.17], [3.69, 9.92, 3.98], [4.47, 6.13, 9.68], [0.1, 10.87, 5.69]]}}, "density": {"method": "The volume that VASP's r²SCAN gave after the learned potential's quench.", "known_error": "Against 31 measured amorphous metals it was 3% high on average, and its root-mean-square error in a change was 9%.", "g_per_cm3": 8.73}, "resistivity": {"method": "Calculated by the Kubo–Greenwood formula, in r²SCAN without spin, by our plane-wave PAW DFT code, at 500 eV on a shifted 3×3×3 mesh. The formula's delta function is broadened to a half-width of 0.1 eV at 1/e of its height. The conductivity is averaged over the axes. The structure is VASP's relaxed one, with no thermal motion, so the temperature enters only by the Fermi function. Spin–orbit coupling, localisation beyond the cell, and a real sample's impurities, voids and surfaces are left out.", "known_error": "It narrowly missed our bar on 93 measured amorphous metals with under 40% of Mn, Fe and Co. It was about 10% low on average, and the root-mean-square error of the logarithm was 26% (32% among films), against 53% for one constant. By a split made afterwards, the 71 that are based on transition metals give 21% against 28%, with 83% of clearly different pairs in the right order, where our bar is 85%. All ten that measure over 300 µΩ cm came out at 0.4 to 0.7 of that. Only one of the 93 held nitrogen, and none was a boride or phosphide of an early transition metal.", "at_300_k_microohm_cm": 208.0, "at_other_broadenings_microohm_cm": {"0.05 eV": 225.0, "0.2 eV": 206.0, "0.4 eV": 192.0}, "notes_on_the_results": {"cautions": ["The ten checked alloys that were calculated at over 200 µΩ cm came out at 0.5 to 1.4 of their measured values, and mostly too low."]}}, "density_of_states": {"method": "Our sums over the same levels, in r²SCAN without spin, by our plane-wave PAW DFT code, each broadened by exp(−x²/s²) with s = 0.15 eV, and counting both spins.", "known_error": "It wasn't checked against measurements. A measured Sommerfeld coefficient is larger than the bare one, by the electrons' coupling to vibrations and spins.", "at_the_fermi_level_per_ev_and_atom": 0.47}, "run_times": ["r²SCAN ground state and Kubo–Greenwood sums in our DFT code (100 atoms): 160 s on 16 vCPUs (AMD EPYC)."]}